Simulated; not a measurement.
{"formula": "K4P4O12·2H2O", "space_group": "P-1", "property": "relaxed structure and formation energy", "method": {"name": "r²SCAN", "program": "dft", "known_error": "On oxides and halides in our tests, it missed measured formation enthalpies by 0.07 eV per atom and volumes by 1% on average. Its competing phases and elements may have used any of our builds. Put on one zero, their energies agreed within 0.13 meV per atom in nine of ten, but about one magnetic run in fifty ended in another state."}, "notes": ["The hull is built from a list of measured and predicted phases of these elements, in the same method. Most of those were relaxed by a learned potential and then loosely by DFT, which in a few left the potential's cell as it was.", "A label such as K1 counts that element's sites, in the structure's order.", "The formation energy is relative to bcc K, H₂ molecules, black P (measured enthalpies usually start from red P or else from white P, which lies higher) and O₂ molecules.", "The gap in r²SCAN is typically 20 to 30% too narrow, by our tests."], "values": {"formation_energy_eV_per_atom": -2.12, "energy_above_hull_meV_per_atom": 30, "cohesive_energy_eV_per_atom": 4.66, "band_gap_eV": 5.95, "gap_is_direct": true, "least_direct_gap_eV": 5.95, "density_g_per_cm3": 2.3, "volume_Å3_per_atom": 14.15, "magnetic_order": "none", "dimensions_of_bonding": 3, "is_polar": false, "nearest_neighbours_Å": {"H–O": 0.98, "P–O": 1.48, "K–O": 2.67}, "neighbours": {"K1": "8 O at 2.75 to 3.35 Å [1 more O at 3.55 Å]", "K2": "7 O (6 at 2.73 to 2.85 and 1 at 3.27 Å) [1 more O at 3.43 Å]", "K3": "7 O (6 at 2.67 to 2.92 and 1 at 3.30 Å) [1 more O at 3.91 Å]", "K4": "7 O at 2.68 to 3.20 Å [1 more O at 3.68 Å]", "H1, H2, H3 and H4": "1 O at 0.98 Å, facing 1 O at 1.76 to 1.80 Å (O–H···O 166 to 173°)", "P1, P2, P3 and P4": "4 O at 1.48 to 1.64 Å", "O1 and O8": "2 P at 1.62 to 1.64 Å (131 to 133° apart) and 2 K at 2.92 to 3.27 Å", "O2, O3 and O7": "1 P at 1.48 to 1.49 Å and 3 K at 2.71 to 2.96 Å", "O4, O13 and O14": "1 P at 1.48 to 1.49 Å and 2 K at 2.68 to 2.85 Å", "O5 and O10": "2 P at 1.61 to 1.62 Å (129° apart) and 1 K at 3.20 to 3.30 Å", "O6": "1 P at 1.48 Å and 3 K (1 at 2.68, 1 at 2.94 and 1 at 3.35 Å)", "O9 and O12": "2 H at 0.98 Å (102 to 103° apart) and 2 K at 2.70 to 2.77 Å (K–O–K 117 to 125°)", "O11": "1 P at 1.49 Å and 1 K at 2.67 Å"}, "shortest_distances_of_other_pairs_Å": {"K–P": 3.47, "K–K": 3.89}, "lowest_mixture_of_other_formulas": [{"formula": "KH2PO4", "space_group": "Fdd2", "share_of_atoms": 0.615, "formation_energy_eV_per_atom": -1.964, "structure_is_from": "the Materials Project"}, {"formula": "KPO3", "space_group": "P2_1/c", "share_of_atoms": 0.385, "formation_energy_eV_per_atom": -2.45, "structure_is_from": "the Materials Project"}], "energy_above_that_mixture_meV_per_atom": 30}, "measured": ["Measured at an unlisted temperature: a = 8.165 Å, b = 8.228 Å, c = 11.154 Å, α = 82.63°, β = 84.57° and γ = 88.84° (Averbuch-Pouchot and Durif, Journal of Solid State Chemistry, 1985; COD 1007172). The relaxed volume is 0.6% smaller. In the measured cell, the relaxed fractional coordinates put every atom but H within 0.05 Å of its measured place, and every H within 0.22 Å. A measured place of H is often rough, above all where it was found with X-rays, which hardly see H and put it too near the atom that it is bonded to.", "Measured on K4P4O12(H2O)2 (amorphous): density 2.264 g/cm³ (287.65 K).", "Measured on K4P4O12(H2O)2 (amorphous): density 2.264 g/cm³ (287.65 K, listed as specific gravity).", "Measured on K4P4O12(H2O)2 (amorphous): density 2.264 g/cm³ (287.65 K, printed as specific gravity).", "Measured on K2H2P2O7 (phase not stated): formation enthalpy -2.2449 eV/atom (298 K).", "Measured on K2H2P2O7 (phase not stated): formation enthalpy -2815.8 kJ/mol (298 K).", "Measured on K2H2P2O7 (phase not stated): formation enthalpy -2815.8 kJ/mol, or -2.2449 eV/atom (298 K).", "Measured: volume 14.23 Å³/atom (diffraction)."], "structure": {"cell": {"a": 8.131, "b": 8.205, "c": 11.18, "alpha": 82.37, "beta": 84.29, "gamma": 88.85}, "sites": [["K", "2i", 0.1137, 0.202, 0.0701], ["K", "2i", 0.2139, 0.3762, 0.4258], ["K", "2i", 0.253, 0.7939, 0.552], ["K", "2i", 0.3195, 0.7184, 0.0476], ["H", "2i", 0.236, 0.0133, 0.3196], ["H", "2i", 0.4036, 0.0544, 0.3579], ["H", "2i", 0.4313, 0.3818, 0.1663], ["H", "2i", 0.48, 0.2011, 0.1826], ["P", "2i", 0.0209, 0.7859, 0.2825], ["P", "2i", 0.1254, 0.504, 0.7965], ["P", "2i", 0.2827, 0.0441, 0.7857], ["P", "2i", 0.4419, 0.3605, 0.6979], ["O", "2i", 0.0236, 0.3311, 0.8153], ["O", "2i", 0.0242, 0.6385, 0.7373], ["O", "2i", 0.0509, 0.6879, 0.3999], ["O", "2i", 0.1477, 0.902, 0.2165], ["O", "2i", 0.1517, 0.1158, 0.6923], ["O", "2i", 0.1875, 0.5155, 0.9152], ["O", "2i", 0.1989, 0.9845, 0.9072], ["O", "2i", 0.2727, 0.4696, 0.6934], ["O", "2i", 0.2856, 0.0613, 0.383], ["O", "2i", 0.3847, 0.2069, 0.7998], ["O", "2i", 0.3926, 0.9294, 0.7212], ["O", "2i", 0.4226, 0.2816, 0.1289], ["O", "2i", 0.4313, 0.5505, 0.249], ["O", "2i", 0.4776, 0.3088, 0.576]], "relaxed_in": "r²SCAN", "before_relaxation": {"source": "a measured one from the Crystallography Open Database", "space_group": "P-1", "cell": {"a": 8.165, "b": 8.228, "c": 11.154, "alpha": 82.63, "beta": 84.57, "gamma": 88.84}, "sites": [["K", "2i", 0.108, 0.2006, 0.0705], ["K", "2i", 0.2131, 0.3803, 0.4258], ["K", "2i", 0.254, 0.7951, 0.5517], ["K", "2i", 0.3212, 0.7223, 0.0478], ["H", "2i", 0.226, 0.028, 0.333], ["H", "2i", 0.388, 0.055, 0.366], ["H", "2i", 0.441, 0.387, 0.15], ["H", "2i", 0.469, 0.195, 0.17], ["P", "2i", 0.0179, 0.7862, 0.2825], ["P", "2i", 0.1277, 0.5036, 0.7961], ["P", "2i", 0.285, 0.0458, 0.7856], ["P", "2i", 0.4424, 0.3609, 0.6979], ["O", "2i", 0.0265, 0.332, 0.8143], ["O", "2i", 0.0275, 0.6371, 0.7371], ["O", "2i", 0.0485, 0.6907, 0.4], ["O", "2i", 0.144, 0.9007, 0.2168], ["O", "2i", 0.153, 0.1161, 0.6929], ["O", "2i", 0.1891, 0.5165, 0.9146], ["O", "2i", 0.2034, 0.9885, 0.9074], ["O", "2i", 0.2742, 0.4686, 0.694], ["O", "2i", 0.2846, 0.0651, 0.3842], ["O", "2i", 0.3863, 0.2077, 0.7986], ["O", "2i", 0.3927, 0.9305, 0.7214], ["O", "2i", 0.4181, 0.2819, 0.1263], ["O", "2i", 0.4316, 0.551, 0.2485], ["O", "2i", 0.4775, 0.3103, 0.5759]]}}, "notes_on_the_results": {"notes": ["DFT reaches this structure both by itself and after a learned potential has taken the relaxation's first steps. No distortion of lower symmetry was looked for, except any that an order of spins or orbitals brings, so the crystal may be unstable against one.", "Through its 4 O, each P shares corners with 2 P (P–O–P 129 to 133°). That count leaves out K.", "Another structure of this formula, one from the Materials Project in space group P2_1/m, lies 4 meV per atom above the crystal, which counts as a tie, and its volume is about 6% smaller.", "The relaxed crystal is itself among the listed phases, one from the Materials Project, and the Materials Project or the COD lists a sample in its space group.", "No moments survive from a start with parallel spins.", "The band gap is direct, at Γ."]}, "run_times": {"relaxation_and_ground_state": ["The learned potential PET-MAD, first guess at the structure, which DFT may not use (52 atoms): 34 s on 4 vCPUs (AMD EPYC).", "r²SCAN single point, 3 runs (52 atoms): from 22 s (18 k-points, spin-polarised) to 36 s (60 k-points) on 16 vCPUs (AMD EPYC), summing to 80 s.", "r²SCAN relaxation, 2 runs (52 atoms): 26 s (12 k-points, 9 steps) and 29 s (18 k-points, 8 steps) on 16 vCPUs (AMD EPYC).", "r²SCAN single point with band energies, 2 runs (52 atoms, 18 k-points): 16 s (bands at 7 k-points) and 49 s (bands at 94 k-points) on 16 vCPUs (AMD EPYC).", "Together these used 56 vCPU-minutes."]}}